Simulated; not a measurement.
{"formula": "MnGa2S4", "space_group": "C2/c", "property": "lattice thermal conductivity", "of": {"temperature_K": 300}, "method": {"name": "the phonons' Boltzmann equation with three-phonon, four-phonon and isotope scattering but none by spins, and wave-like tunnelling between branches, on forces from r²SCAN", "program": "The DFT code, phono3py 4.13 and FourPhonon 1.3, with our own scripts for the force constants", "known_error": "Our test against measurement left out runs that failed such a check."}, "notes": ["The forces are those of the antiferromagnetic state that was calculated, at 0 K. Heat that the spins carry is left out, and so is their scattering of phonons. That scattering would lower the lattice's part, above all where the spins are disordered. In our test at 300 K, MnF₂, MnO and MnTe, and NiO and Fe₂O₃ with a U, came out at 0.7 to 1.4 times their measured conductivities, but Cr₂O₃ at 3.4 times.", "An element's sites are numbered in the order in which the structure lists them.", "Wavevectors q are in the reciprocal axes of the conventional cell. After ≡ comes the shortest equivalent one.", "The remaining notes are on the crystal's structure and ground state.", "A real form can lie above another if it is made at high pressure or temperature. DFT can also misrank two forms, as r²SCAN puts rutile above anatase, and hcp Co above bcc.", "r²SCAN can choose the wrong magnetic order, or give one to a crystal that really has none."], "caution": "Some of these results are doubtful; see the notes after them.", "values": {"conductivity_W_per_m_K": null}, "structure": {"cell": {"a": 12.857, "b": 22.582, "c": 6.398, "beta": 108.42}, "sites": [["Mn", "4e", 0, 0.0442, 0.25], ["Mn", "4e", 0, 0.2184, 0.25], ["Mn", "4e", 0, 0.8703, 0.25], ["Ga", "8f", 0.186, 0.2992, 0.8545], ["Ga", "8f", 0.2101, 0.3744, 0.3834], ["Ga", "8f", 0.2145, 0.4596, 0.8849], ["S", "8f", 0.106, 0.0441, 0.9803], ["S", "8f", 0.1077, 0.1325, 0.4813], ["S", "8f", 0.117, 0.3014, 0.4882], ["S", "8f", 0.1293, 0.3819, 1.0024], ["S", "8f", 0.1278, 0.2165, 0.9965], ["S", "8f", 0.138, 0.4592, 0.5021]], "relaxed_in": "r²SCAN", "starting_structure": "a measured one from the Crystallography Open Database"}, "ground_state": {"method": "r²SCAN", "program": "dft", "energy_above_hull_meV_per_atom": 14, "magnetic_order": "antiferromagnetic"}, "notes_on_the_results": {"notes": ["The conductivity isn't settled, since the mesh of phonons is too coarse for it.", "The solution itself came to 2.42 W/(m K), as a mean over directions. That and the figures below may be far off, and count as no values. The force constants were fitted to the forces in 36 randomly displaced supercells, with Born charges found by perturbation theory with PBEsol+U, on the crystal as relaxed in that, with a U of 3.9 eV on Mn.", "By direction, the solution came to 1.61 W/(m K) along a, 2.47 along b and 3.45 along c, and its principal values are 1.32, 2.47 and 3.45. The lowest lies 3° from the normal to b and c.", "The heat capacity is 1.78 MJ/(m³ K). In displacements as large as classical thermal motion's, the cubic forces are 19% of the harmonic ones. The strongest bonds set that figure, which says little of a loosely held atom. Over all the modes, most of which carry little heat, the phonons' widths are on average 2.6% of their frequencies. Four-phonon collisions make 10% of the scattering of those that carry the heat.", "Half of the heat is carried by phonons below 37 cm⁻¹, and nine tenths below 73, in a spectrum that reaches 439. Half is carried by free paths of over 59 nm, in modes that hold 0.34% of the heat capacity. Half is carried by phonons that are faster than 2.6 km/s, and half by those that live longer than 21 ps. These medians follow whichever modes still carry the heat, so more scattering can raise them. Those figures are of the mean over directions. In the worst one, half of the heat is carried by modes that hold 0.15% of the heat capacity, and the carriers' velocities have a median component that way of 1.6 km/s, and their lifetimes a median of 24 ps. In the best, those are 0.27%, 2.1 km/s and 16 ps.", "By frequency, in steps of 20 cm⁻¹ from zero, the shares of the heat are 10, 46, 29, 6, 2 and 3%, with 5% above 120. By branch, counted from the lowest at each wavevector, the first 6 carry 20, 37, 24, 3, 2 and 2%, and the other 120 together 12%.", "These are the 8 modes with the largest shares of the heat on this mesh of 126 wavevectors, each with its number of equivalent wavevectors, its frequency, speed and lifetime, and their joint share: branch 2 at q = (0, 1/3, 0), ×2, 16 cm⁻¹, 3.2 km/s, 180 ps, 7.0%; branch 3 at q = (0, 1/3, 0), ×2, 26 cm⁻¹, 5.1 km/s, 53 ps, 5.1%; branch 2 at q = (0, 1/3, 1/7), ×4, 28 cm⁻¹, 3.0 km/s, 45 ps, 4.4%; branch 3 at q = (0, 0, 1/7), ×2, 42 cm⁻¹, 4.9 km/s, 23 ps, 4.0%; branch 2 at q = (1/3, 1/3, 0), ×4, 28 cm⁻¹, 2.4 km/s, 52 ps, 3.8%; branch 3 at q = (0, 1/3, 1/7), ×4, 48 cm⁻¹, 4.5 km/s, 13 ps, 3.0%; branch 2 at q = (1/3, 0, −1/7), ×2, 31 cm⁻¹, 2.9 km/s, 43 ps, 2.8%; branch 2 at q = (1/3, 1/3, −1/7), ×4, 31 cm⁻¹, 2.8 km/s, 28 ps, 2.7%. The modes nearest Γ also stand for the longer waves that the mesh misses, so their shares, and those of the lowest frequencies, depend on the mesh.", "It would be 11% higher without four-phonon scattering, the same with one isotope of each element, and the same by relaxation times. Tunnelling between modes gives 14% of it, or 0.34 W/(m K), which is left out of the shares of the heat above. Our own correction for the longest sound waves, which phono3py's mesh samples poorly, gives 16% of the conductivity. In grains of 100 nm, whose walls scatter every phonon, it is 1.53 W/(m K), or 63% as much. That includes 0.34 W/(m K) of tunnelling, which was calculated again with the walls' scattering added to the modes' widths. Of the heat in those grains, tunnelling aside, half is carried below 44 cm⁻¹ and nine tenths below 114, and the lowest three branches carry 68%. With tunnelling, the conductivity within such a grain is 1.03 W/(m K) along a, 1.40 along b and 2.35 along c. Tunnelling isn't calculated again for the mean values without four-phonon scattering and with one isotope of each element, but is held at 0.34 W/(m K).", "By the fitted force constants, the lowest optical mode at Γ is 55 cm⁻¹, moving the atoms mostly along c, with 70% of its kinetic energy on Ga (31% on Ga3 and 25% on Ga2) and 30% on S (12% on S6); and the lowest mode of the waves that double the cell, at the zone-boundary point q = (1, 0, 0) ≡ (0, 1, 0), is 31 cm⁻¹, with 46% of its kinetic energy on Ga (28% on Ga1 and 14% on Ga2), 40% on S (12% on S5 and 11% on S3) and 14% on Mn. Under 40 cm⁻¹ the fit can be off by tens of cm⁻¹, and can hide a weak instability. A mode can be low because its atoms are heavy, so these shares needn't show which atom is held most loosely.", "A separate calculation of its harmonic spectrum, by frozen waves, found no imaginary mode at its own wavevectors.", "The remaining notes are on the crystal's structure and ground state.", "The crystal lies 14 meV per atom above another structure of this formula, one from the Materials Project in space group I-4.", "Without a U, the gap in r²SCAN of a compound with moments on an open d shell can be several times too narrow."]}, "run_times": {"this_property": ["Drawing of randomly displaced supercells: 11 s on 4 vCPUs (AMD EPYC).", "r²SCAN single point, 37 runs (spin-polarised): from 2.8 min (252 atoms, 2 k-points) to 15 min (420 atoms, 2 k-points) on 16 vCPUs (Intel Xeon), summing to 4.3 h.", "r²SCAN single point, 3 runs (420 atoms, spin-polarised): from 4.6 min (2 k-points) to 14 min (4 k-points) on 32 vCPUs (Intel Xeon), summing to 30 min.", "PBEsol+U single point, 2 runs (84 atoms, spin-polarised): 67 s (8 k-points) and 1.8 min (24 k-points) on 16 vCPUs (Intel Xeon).", "PBEsol+U relaxation (84 atoms, 8 k-points, spin-polarised, 5 steps): 73 s on 16 vCPUs (Intel Xeon).", "PBEsol+U single point with band energies, 2 runs (84 atoms, 24 k-points, spin-polarised): 5.0 min (bands at 27 k-points) and 12 min (bands at 55 k-points) on 16 vCPUs (Intel Xeon).", "PBEsol+U DFPT permittivity and Born charges with their ground state (84 atoms, 10 k-points, further k-points of its own for the field's response, spin-polarised): 50 min on 16 vCPUs (Intel Xeon).", "phono3py and FourPhonon, phonon Boltzmann transport with three-phonon scattering and randomly sampled four-phonon processes, after a fit of force constants to given forces (42 atoms, 126 three-phonon q-points): 13 min on 16 vCPUs (AMD EPYC).", "Together these used 108 vCPU-hours."]}}